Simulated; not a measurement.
{"formula": "InGaO3", "space_group": "P6_3/mmc", "property": "shifts of the vibrations at Γ with pressure", "method": {"name": "harmonic modes at Γ, from force constants by perturbation theory in r²SCAN, in cells with 2% less and more volume, with the shape and atoms relaxed", "program": "The DFT code, with our own scripts for the modes and their slopes", "known_error": "In our tests on 14 insulators without moments, half of 62 measured slopes, all under 10 cm⁻¹ per GPa, were met within 0.4, and nine in ten within 1.1."}, "notes": ["A Grüneisen parameter is −d ln ν/d ln V, and a slope is that times the frequency over the bulk modulus, both at zero pressure and 0 K.", "In our tests, two codes' Grüneisen parameters differed by up to 0.15 for lines above 170 cm⁻¹, and mostly by up to 0.4 for those from 90 to 150, and none under 90 was compared. For a line near 90 cm⁻¹ that pressure softens fast, they were −5.9 and −4.4.", "Polar modes are taken at their transverse frequencies.", "The remaining notes are on the crystal's structure and ground state.", "The gap of an oxide of Zn, Cd, In or tetravalent Sn in r²SCAN is often half the real one."], "structure": {"cell": {"a": 3.321, "c": 12.046}, "sites": [["In", "2a", 0, 0, 0], ["Ga", "2c", "1/3", "2/3", 0.25], ["O", "2b", 0, 0, 0.25], ["O", "4f", "1/3", "2/3", 0.0875]], "relaxed_in": "r²SCAN", "starting_structure": "a measured one from the Crystallography Open Database"}, "values": {"highest_mode_slope_cm-1_per_GPa": 5.5, "highest_mode_gruneisen_parameter": 1.61, "least_gruneisen_parameter_of_modes_from_50_cm-1": 0.59, "modes": [{"frequency_cm-1": 108, "symmetry": "E2g", "allowed_in": "Raman", "gruneisen_parameter": 0.6, "slope_cm-1_per_GPa": 0.3, "kinetic_energy_and_motion": "Ga 83%, O 17%"}, {"frequency_cm-1": 378, "symmetry": "E2g", "allowed_in": "Raman", "gruneisen_parameter": 1.44, "slope_cm-1_per_GPa": 2.8, "kinetic_energy_and_motion": "O 96%"}, {"frequency_cm-1": 379, "symmetry": "E1g", "allowed_in": "Raman", "gruneisen_parameter": 1.49, "slope_cm-1_per_GPa": 2.9, "kinetic_energy_and_motion": "O 100%"}, {"frequency_cm-1": 381, "symmetry": "E1u", "allowed_in": "infrared", "gruneisen_parameter": 1.71, "slope_cm-1_per_GPa": 3.3, "kinetic_energy_and_motion": "O 83%"}, {"frequency_cm-1": 440, "symmetry": "B1g", "allowed_in": "neither Raman nor infrared", "gruneisen_parameter": 0.59, "slope_cm-1_per_GPa": 1.3, "kinetic_energy_and_motion": "O 81%, Ga 19%"}, {"frequency_cm-1": 547, "symmetry": "E2g", "allowed_in": "Raman", "gruneisen_parameter": 1.94, "slope_cm-1_per_GPa": 5.4, "kinetic_energy_and_motion": "O 88%; stretches Ga–O"}, {"frequency_cm-1": 547, "symmetry": "E1u", "allowed_in": "infrared", "gruneisen_parameter": 1.94, "slope_cm-1_per_GPa": 5.4, "kinetic_energy_and_motion": "O 88%; stretches Ga–O"}, {"frequency_cm-1": 551, "symmetry": "A2u", "allowed_in": "infrared", "gruneisen_parameter": 1.64, "slope_cm-1_per_GPa": 4.6, "kinetic_energy_and_motion": "O 95%; stretches Ga–O"}, {"frequency_cm-1": 643, "symmetry": "A1g", "allowed_in": "Raman", "gruneisen_parameter": 1.5, "slope_cm-1_per_GPa": 4.9, "kinetic_energy_and_motion": "O 100%; stretches Ga–O"}, {"frequency_cm-1": 674, "symmetry": "B1g", "allowed_in": "neither Raman nor infrared", "gruneisen_parameter": 1.61, "slope_cm-1_per_GPa": 5.5, "kinetic_energy_and_motion": "O 89%; stretches Ga–O"}], "other_modes_as_cm-1_and_gruneisen_parameter": [[87, 0.6], [136, 0.7], [156, 1.8], [183, 1.78], [203, 1.09], [319, 1.94], [383, 1.76], [641, 1.43]], "bulk_modulus_GPa": 198, "percent_change_of_axes_for_1_percent_of_volume": {"a": 0.32, "c": 0.35}}, "ground_state": {"method": "r²SCAN", "program": "dft", "energy_above_hull_meV_per_atom": 0, "magnetic_order": "none"}, "notes_on_the_results": {"notes": ["A separate calculation of its harmonic spectrum, by frozen waves, found no imaginary mode at its own wavevectors."]}, "run_times": {"this_property": ["r²SCAN relaxation in a fixed cell, 5 runs (10 atoms, 363 k-points): from 9 s (2 steps) to 22 s (3 steps) on 4 vCPUs, summing to 75 s.", "r²SCAN DFPT Γ-point phonons with their ground state, 3 runs (10 atoms, 192 k-points): 31 to 69 s each on 16 vCPUs, summing to 2.6 min.", "Together these used 47 vCPU-minutes."]}}